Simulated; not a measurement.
{"formula": "SnSe2", "space_group": "P-3m1", "property": "point defect", "of": {"defect": "interstitial Sn"}, "method": {"name": "r²SCAN+rVV10 supercell at one k-point, searched from several starting structures in PBEsol, corrected for its size, and set against HSE06's band edges", "program": "VASP 6.6.1, with our DFT code for the band edges and the permittivity, and pydefect 0.10.1 for the correction", "known_error": "This sort of defect wasn't checked systematically, but donors' levels deeper than 0.1 eV were 0.4 eV from measured ones on average, and anion vacancies' 0.6 eV; formation energies were 0.5 eV off for Schottky and Frenkel pairs, nearly all in halides, and a like calculation of neutral oxygen vacancies was 0.8 eV off."}, "notes": ["Charges from +4 to 0 were calculated, in a supercell of 54 atoms whose images lie 11.5 Å apart. There, at one mean-value k-point, away from Γ, VASP relaxed 22 defect structures with PBEsol, and then, with r²SCAN+rVV10, the best at each charge that the defect held. A relaxation stops, often at its first step in the second functional, once it is predicted to gain under 4 meV more in the first or 8 meV in the second, and that gain is counted. One that runs out of steps may have up to 50 meV left. The size correction (after Kumagai and Oba) uses a static permittivity of 8 to 21 by axis."], "caution": "Some of these results are doubtful; see the notes after them.", "values": {"host_band_gap_eV": 1.3, "stable_charges": [4, 2, 1, 0], "further_charges_may_be_stable": true, "transition_levels": [{"charges": "+4/+2", "above_valence_band_eV": 0.52, "below_conduction_band_eV": 0.78}, {"charges": "+2/+1", "above_valence_band_eV": 1.22, "below_conduction_band_eV": 0.08, "kind": "shallow donor"}, {"charges": "+1/0", "above_valence_band_eV": 1.28, "below_conduction_band_eV": 0.02, "kind": "shallow donor"}], "formation_energy_with_fermi_level_at_valence_band_top_eV": {"+4": -2.12, "+3": -1.59, "+2": -1.08, "+1": 0.14, "0": 1.42}, "formation_energy_with_fermi_level_in_mid_gap_eV": 0.22, "growth_for_these_energies": {"favours_the_defect": "most", "chemical_potentials_from_elements_at_0_K_eV": {"Sn": -0.58}, "in_equilibrium_with": ["solid SnSe from the Materials Project"]}, "opposite_growth": {"chemical_potentials_from_elements_at_0_K_eV": {"Sn": -1.33}, "in_equilibrium_with": ["elemental Se"], "adds_to_formation_energy_eV": 0.75}, "capture_of_a_carrier": {"charge_before": 4, "captures": "electron", "zero_phonon_line_eV": 0.77, "relaxation_energy_eV": 0.09, "mean_phonon_energy_meV": 21, "huang_rhys_factor": 4.1, "classical_barrier_to_nonradiative_capture_eV": 1.36, "emission_peak_if_radiative_eV": 0.69, "emission_width_at_300_K_eV": 0.16}}, "structure": {"cell": {"a": 3.825, "c": 6.232}, "sites": [["Sn", "1a", 0, 0, 0], ["Se", "2d", "1/3", "2/3", 0.2529]], "relaxed_in": "r²SCAN+rVV10", "starting_structure": "a measured one from the Crystallography Open Database"}, "ground_state": {"method": "r²SCAN+rVV10", "program": "our DFT code", "energy_above_hull_meV_per_atom": 0, "magnetic_order": "none"}, "notes_on_the_results": {"notes": ["Aligned by the mean electrostatic potential, HSE06's valence-band top lies 0.24 eV below r²SCAN+rVV10's, and its conduction-band bottom 0.16 eV above r²SCAN+rVV10's, whose gap is 0.90 eV with the supercell's settings. These values leave out spin–orbit coupling, which narrows the ground state's gap by 0.03 eV. Unless it is said below, a deep level stays put while those edges move, so its depth changes by that edge's shift.", "The level (+4/+2) takes more than one electron at once, but there the charge +3 lies 0.01 eV higher, so near that a negative U isn't shown. The level (+2/+1) is shallow: no deeper state of its electron was found by a search that began in PBEsol, and a hydrogen-like model with a calculated band mass of 0.34 free-electron masses binds it by roughly 0.08 eV. The level (+1/0) is shallow: no deeper state of its electron was found by a search that began in PBEsol, and a hydrogen-like model with a calculated band mass of 0.34 free-electron masses binds it by roughly 0.02 eV.", "At a charge of +2, it has 6 Se at 2.80 Å. At a charge of +4, it has 6 Se at 2.70 Å.", "From its element at 0 K, whatever else that would form, it costs 0.58 eV less.", "At a charge of +4 the defect can capture an electron from the conduction-band bottom, which frees 0.77 eV. The atoms then move, by 2.2 amu^½ Å in mass-weighted distance, and give 0.09 eV to phonons, so the emission peaks at 0.69 eV. By the forces that set off that motion, the phonons' mean energy is 21 meV, and so the Huang–Rhys factor is 4.1. That makes the band 0.10 eV wide at half its height in the cold, and 0.16 eV at 300 K. The two states' parabolas cross 1.4 eV up, which is the classical barrier to capture without light. Any error in HSE06's gap passes into these energies. This capture is at the level (+4/+3), 0.53 eV above the valence-band top and 0.77 eV below the conduction-band bottom. That isn't among the levels above, since the state at a charge of +3 misses being stable by 0.01 eV where it comes nearest. In that state, with one unpaired electron, it has 6 Se at 2.75 Å. Stiff modes rule the phonons' mean energy, so the Huang–Rhys factor is a lower bound. In our tests in GaN, this method's emission peaks were 0.15 to 0.9 eV too low.", "No run was made at a negative charge, since the search stops where PBEsol shows no level of the defect's own for more electrons, so such a state isn't ruled out.", "With the Fermi level less than 0.54 eV above the valence-band top its energy is below zero, so it would form until it had pushed the Fermi level back.", "The size correction reaches 1.7 eV, so the energy at a charge of +4 is less sure. Each charge's spin was chosen in PBEsol, at a k-point that splits degenerate levels, so a higher one may be the true one. Only the nearest neighbours are listed, so longer bonds may be left out.", "The remaining notes are on the crystal's structure and ground state.", "At its size, the gap in r²SCAN+rVV10 is typically 20 to 40% too narrow, by our tests, and can be under half the real one."]}, "run_times": {"this_property": ["Our DFT code, r²SCAN single point, 2 runs (3 atoms): 4 s (144 k-points) and 5 s (576 k-points) on 4 vCPUs (AMD EPYC).", "Our DFT code, r²SCAN single point with band energies, 4 runs (3 atoms): from 4 s (320 k-points, bands at 36 k-points) to 6 s (320 k-points, bands at 192 k-points) on 4 vCPUs (AMD EPYC), summing to 19 s.", "Our DFT code, HSE06 single point with band energies (3 atoms, 240 k-points, bands at 5 k-points): 42 s on 16 vCPUs (AMD EPYC).", "Our DFT code, r²SCAN DFPT Γ-point phonons, permittivity and Born charges with their ground state (3 atoms, 320 k-points, 320-point k-mesh for the density and further k-points of its own for the field's response): 48 s on 4 vCPUs (AMD EPYC).", "pydefect, finite-size charge corrections, 21 runs: 2 to 3 s each on 4 vCPUs, summing to 47 s.", "Its runs, timed or not, include those on the perfect crystal, and any on an element, but not those behind its hull of competing phases."]}}